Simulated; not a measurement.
{"subject": "A step of wet etching: the Si–O bond of Si(OH)₃–OH, attacked in water by H₃PO₄, with 6 further water molecules", "context": "The molecule can be a dissolved product of etching. The etchant is met in hot phosphoric acid. Clusters and etchants are crossed systematically, so this needn't be a workable etch, and one step's rate isn't a film's etch rate.", "cluster_smiles": "O[Si:1](O)(O)[OH:2]", "etchant_smiles": "[OH:3]P(O)(O)=O", "numbered_atoms": "1 is the centre, 2 leaves it, and 3 or an atom like it attacks. Protons on N, O, S and halogens are free to move, so the names are of the starting forms.", "total_charge": 0, "method": {"search": "A learned potential (OrbMol-v2), with a correction for the solvent that we fitted to DFT, searched at random for the complexes, intermediates and saddles, with protons passing directly or by way of the other molecules. It kept only paths on which the named etchant breaks the named bond, though a water may bind the centre too, and which leave the cluster's other bonds whole. So an attack by another of the molecules, on another bond or on a capping group may be faster. Most of that search ran on a quicker network that we taught to copy the potential, which then refined the lowest. All structures are closed shells, so no path by way of radicals, or of the solid's own electrons and holes, was searched.", "structures_and_vibrations": "B3LYP-D4 in PySCF, in a C-PCM continuum of water with SMD's radii (but at least 2 Å for metals), then converged the lowest candidates, followed each saddle downhill to both its ends by relaxations in short steps, and gave the vibrations, by differences of its forces. Its basis is def2-SVP on H to F, and def2-TZVP on heavier atoms without the main groups' f functions, with diffuse functions on N, chalcogens and halogens. Every structure, vibration and energy here is from DFT or beyond. ", "energies": "Final energies are single points by PySCF, in the def2-TZVPD basis with density fitting, in SMD's continuum of water at 25 °C, with SMD18's radii for Br and I and at least 2 Å for each metal. Elements past Kr have def2's scalar-relativistic core potentials, and there is no other relativity, no spin–orbit coupling and no counterpoise correction. The second continuum is C-PCM, with 1.2 times the van der Waals radii (1.32 Å for H, and at least 2.4 Å for metals) and no surface tensions. The values in a vacuum are on the same structures. There most ions with two or more negative charges don't bind their last electrons, which only the basis holds in. CCSD(T) is a composite estimate of its basis limit in a vacuum, with ωB97M-V's solvation energy added: Hartree–Fock in quadruple zeta, MP2's correlation extrapolated from triple and quadruple zeta (both by PySCF), and Psi4's DLPNO-CCSD(T) less its local MP2 in triple zeta, with its normal cut-offs, but for a tight one on pairs and looser ones on triples. The bases are jun-cc-pV(n+d)Z for H, B to F and Al to Cl, cc-pwCVnZ for the d block, and aug-cc-pwCVnZ less its highest diffuse shell for the heavier p block, with core potentials from Cu on. The d block's outer cores and the heavier p block's d shells are correlated, and other cores are frozen. On 14 small reactions of ours, the local approximation was 0.014 eV (0.6% of their mean size) from canonical CCSD(T) on average, and at most 0.04 eV (3%), and bound every complex a little too weakly.", "charges_and_bond_orders": "Charges, Wiberg's bond orders (both in intrinsic atomic orbitals) and frontier levels are ωB97M-V's in SMD. Atoms are numbered by their lines in that point's own structure, and angles are in degrees.", "free_energies": "A free energy adds to each method's energy the zero-point and thermal terms of a rigid rotor and harmonic oscillator, with Grimme's free-rotor entropy for soft modes, at 1 mol/L. Each state is the lowest arrangement that was found for it, with no symmetry number or entropy of conformers, so values are for one bond. Changes of conformer and of hydrogen bonds, the moves of protons away from an intermediate's centre or within the reactants' and products' complexes, and a metal's uptake of water are all taken to be fast.", "barriers_and_rates": "The barrier is the largest rise in free energy along the path, from the separate reactants, their complex, or any intermediate that is reached before that rise's top. B3LYP-D4, with estimated thermal terms, judges which minima off the path are so reached. But where such a minimum seemed deep enough to raise the barrier, and its way in lay within about 30 kJ/mol of that top, ωB97M-V at 25 °C settles it for all methods. Every method's barrier is along the path that is lowest by ωB97M-V, which needn't be its own lowest. Rates are Eyring's, with no tunnelling or recrossing. The continuum is that of pure water at 25 °C at every temperature, which is a rough stand-in for a hot or concentrated bath, and its own entropy is counted in the energy. Bringing molecules together costs a gas's entropy here, so a barrier from the separate reactants probably grows too fast with temperature, by roughly 15 kJ/mol in 100 K, and these rates give no reliable activation energy."}, "known_errors": "These calculations missed their check against measurements, in every method. On 31 measured rates of molecules in water, ωB97M-V's barriers are 13 kJ/mol (17%) off on average, which is over a hundredfold in rate. It orders 49 of 53 clearly different pairs of molecules' rates rightly, but its differences are about as far off as the measured ones are large. Against 19 etch rates of Si, Ge and their compounds, each taken as one site's barrier, it's 27 kJ/mol (30%) off, and orders only 16 of 21 clear pairs rightly, so it doesn't predict selectivities. Its 22 activation energies are 30 kJ/mol (51%) too low on average. No molecule tested an oxidation, fluoride's attack on Si, or any bond of Si or Ge but Si–O, and nothing tested HfO₂, ZrO₂, a low-k film or any III–V compound but AlN. For Si–O bonds, ωB97M-V's barriers are 13 kJ/mol (19%) too high on average for four methylsiloxanes with H₃O⁺ and OH⁻, but 30 (30%) too low against six etch rates of silica. In our own tests, three new searches in place of the one, with an earlier and less thorough way of following them up, moved 102 barriers by 4 kJ/mol (6%) on average, 13 of them by over 10, and by at most 26. Converging and vibrating the structures again in a triple-zeta basis on every atom moved 21 smaller cases' barriers by 1.2 kJ/mol (1.4%) on average, and by at most 4. The forces leave out the grid's response. Adding it, on a finer grid, moved 34 structures' free energies by 0.3 kJ/mol on average (0.4% of a typical barrier), and by at most 3.", "separate_reactants": {"about": "The zero of every level is the cluster alone at 1 mol/L, and the etchant together with its waters at 1 mol/L, each in the continuum.", "cluster": {"centre": "Si2", "centre's_charge": 1.97, "centre's_neighbours": [{"atoms": "Si2–O5", "group": "OH, which leaves", "length_ang": 1.635, "bond_order": 0.75, "charge": -0.92, "hydrogen_bonds_accepted": 0}, {"atoms": "Si2–O1", "group": "OH", "length_ang": 1.635, "bond_order": 0.75, "charge": -0.92, "hydrogen_bonds_accepted": 0, "angle_from_the_leaving_atom": 114}, {"atoms": "Si2–O3", "group": "OH", "length_ang": 1.635, "bond_order": 0.75, "charge": -0.92, "hydrogen_bonds_accepted": 0, "angle_from_the_leaving_atom": 101}, {"atoms": "Si2–O4", "group": "OH", "length_ang": 1.635, "bond_order": 0.75, "charge": -0.92, "hydrogen_bonds_accepted": 0, "angle_from_the_leaving_atom": 114}], "highest_filled_eV": -11.397, "lowest_empty_eV": 0.559}, "etchant_with_its_waters": {"molecules": "H₃PO₄ + 6 H₂O", "highest_filled_eV": -11.023}}, "mechanism": "associative: the centre takes a new group, and the bond breaks afterwards", "lowest_path_found": [{"point": "the reactants' complex", "molecules": "SiH₄O₄ + H₂PO₄⁻ + H₃O⁺ + 5 H₂O", "free_energy_at_25_C_kJ_per_mol": {"PBE0-D3(BJ)": 16.2, "r²SCAN-D4": 13.3, "LC-ωPBE-D3(BJ)": 25.9, "ωB97M-V in C-PCM": 29.9}, "energy_without_thermal_terms_by_ωB97M-V_kJ_per_mol": -47.9, "centre": "Si2", "centre's_charge": 1.95, "centre's_neighbours": [{"atoms": "Si2–O5", "group": "OH, which leaves", "length_ang": 1.635, "bond_order": 0.75, "charge": -0.92, "hydrogen_bonds_accepted": 0}, {"atoms": "Si2–O1", "group": "OH", "length_ang": 1.625, "bond_order": 0.78, "charge": -0.94, "hydrogen_bonds_accepted": 0, "angle_from_the_leaving_atom": 108}, {"atoms": "Si2–O3", "group": "OH", "length_ang": 1.647, "bond_order": 0.71, "charge": -0.89, "hydrogen_bonds_accepted": 1, "angle_from_the_leaving_atom": 106}, {"atoms": "Si2–O4", "group": "OH", "length_ang": 1.633, "bond_order": 0.74, "charge": -0.91, "hydrogen_bonds_accepted": 1, "angle_from_the_leaving_atom": 114}]}, {"point": "saddle 1", "what": "Between the two ends of its descents, Si2–O6 forms.", "unstable_mode_per_cm": "117i", "that_mode_mostly_changes": ["Si2–O6"], "free_energy_at_25_C_kJ_per_mol": {"ωB97M-V": 63.5, "PBE0-D3(BJ)": 64.0, "r²SCAN-D4": 58.9, "LC-ωPBE-D3(BJ)": 65.4, "ωB97M-V in C-PCM": 69.9}, "energy_without_thermal_terms_by_ωB97M-V_kJ_per_mol": -8.2, "centre": "Si2", "centre's_charge": 1.89, "centre's_neighbours": [{"atoms": "Si2–O5", "group": "OH, which leaves", "length_ang": 1.669, "bond_order": 0.68, "charge": -0.88, "hydrogen_bonds_accepted": 1}, {"atoms": "Si2–O1", "group": "OH", "length_ang": 1.674, "bond_order": 0.67, "charge": -0.88, "hydrogen_bonds_accepted": 1, "angle_from_the_leaving_atom": 115}, {"atoms": "Si2–O3", "group": "OH", "length_ang": 1.638, "bond_order": 0.77, "charge": -0.92, "hydrogen_bonds_accepted": 0, "angle_from_the_leaving_atom": 121}, {"atoms": "Si2–O4", "group": "OH", "length_ang": 1.693, "bond_order": 0.66, "charge": -0.95, "hydrogen_bonds_accepted": 0, "angle_from_the_leaving_atom": 95}, {"atoms": "Si2–O6", "group": "O(P)", "length_ang": 2.178, "bond_order": 0.26, "charge": -0.99, "hydrogen_bonds_accepted": 1, "angle_from_the_leaving_atom": 80}]}, {"point": "intermediate 1", "what": "an adduct", "molecules": "SiH₆PO₈⁻ + H₃O⁺ + 5 H₂O", "free_energy_at_25_C_kJ_per_mol": {"ωB97M-V": 56.9, "PBE0-D3(BJ)": 54.4, "r²SCAN-D4": 49.1, "LC-ωPBE-D3(BJ)": 55.4, "ωB97M-V in C-PCM": 64.2}, "energy_without_thermal_terms_by_ωB97M-V_kJ_per_mol": -22.3, "centre": "Si2", "centre's_charge": 1.87, "centre's_neighbours": [{"atoms": "Si2–O5", "group": "OH, which leaves", "length_ang": 1.691, "bond_order": 0.67, "charge": -0.88, "hydrogen_bonds_accepted": 1}, {"atoms": "Si2–O1", "group": "OH", "length_ang": 1.707, "bond_order": 0.63, "charge": -0.85, "hydrogen_bonds_accepted": 2, "angle_from_the_leaving_atom": 118}, {"atoms": "Si2–O3", "group": "OH", "length_ang": 1.682, "bond_order": 0.68, "charge": -0.88, "hydrogen_bonds_accepted": 1, "angle_from_the_leaving_atom": 122}, {"atoms": "Si2–O4", "group": "OH", "length_ang": 1.743, "bond_order": 0.61, "charge": -0.96, "hydrogen_bonds_accepted": 0, "angle_from_the_leaving_atom": 94}, {"atoms": "Si2–O6", "group": "O(P)", "length_ang": 1.8, "bond_order": 0.47, "charge": -0.98, "hydrogen_bonds_accepted": 0, "angle_from_the_leaving_atom": 89}]}, {"point": "saddle 2", "what": "Between the two ends of its descents, H30 moves from O14 to O5.", "unstable_mode_per_cm": "520i", "that_mode_mostly_changes": ["O5–H30", "O14–H30"], "free_energy_at_25_C_kJ_per_mol": {"ωB97M-V": 66.2, "PBE0-D3(BJ)": 59.0, "r²SCAN-D4": 53.6, "LC-ωPBE-D3(BJ)": 61.8, "ωB97M-V in C-PCM": 67.8}, "energy_without_thermal_terms_by_ωB97M-V_kJ_per_mol": -4.3, "centre": "Si2", "centre's_charge": 1.88, "centre's_neighbours": [{"atoms": "Si2–O5", "group": "OH, which leaves", "length_ang": 1.831, "bond_order": 0.48, "charge": -0.79, "hydrogen_bonds_accepted": 1}, {"atoms": "Si2–O1", "group": "OH", "length_ang": 1.762, "bond_order": 0.56, "charge": -0.85, "hydrogen_bonds_accepted": 2, "angle_from_the_leaving_atom": 178}, {"atoms": "Si2–O3", "group": "OH", "length_ang": 1.684, "bond_order": 0.68, "charge": -0.88, "hydrogen_bonds_accepted": 1, "angle_from_the_leaving_atom": 87}, {"atoms": "Si2–O4", "group": "OH", "length_ang": 1.668, "bond_order": 0.73, "charge": -0.91, "hydrogen_bonds_accepted": 0, "angle_from_the_leaving_atom": 90}, {"atoms": "Si2–O6", "group": "O(P)", "length_ang": 1.678, "bond_order": 0.6, "charge": -0.98, "hydrogen_bonds_accepted": 0, "angle_from_the_leaving_atom": 88}], "other_changing_bonds": [{"atoms": "O5–H30", "length_ang": 1.217, "bond_order": 0.41}, {"atoms": "O14–H30", "length_ang": 1.195, "bond_order": 0.43}]}, {"point": "intermediate 2", "what": "an adduct", "molecules": "SiH₇PO₈ + 6 H₂O", "free_energy_at_25_C_kJ_per_mol": {"ωB97M-V": 52.8, "PBE0-D3(BJ)": 55.0, "r²SCAN-D4": 50.0, "LC-ωPBE-D3(BJ)": 53.3, "ωB97M-V in C-PCM": 59.2}, "energy_without_thermal_terms_by_ωB97M-V_kJ_per_mol": -23.4, "centre": "Si2", "centre's_charge": 1.88, "centre's_neighbours": [{"atoms": "Si2–O5", "group": "OH₂, which leaves", "length_ang": 1.908, "bond_order": 0.4, "charge": -0.71, "hydrogen_bonds_accepted": 0}, {"atoms": "Si2–O1", "group": "OH", "length_ang": 1.725, "bond_order": 0.61, "charge": -0.91, "hydrogen_bonds_accepted": 1, "angle_from_the_leaving_atom": 176}, {"atoms": "Si2–O3", "group": "OH", "length_ang": 1.663, "bond_order": 0.72, "charge": -0.91, "hydrogen_bonds_accepted": 0, "angle_from_the_leaving_atom": 83}, {"atoms": "Si2–O4", "group": "OH", "length_ang": 1.667, "bond_order": 0.72, "charge": -0.92, "hydrogen_bonds_accepted": 0, "angle_from_the_leaving_atom": 84}, {"atoms": "Si2–O6", "group": "O(P)", "length_ang": 1.697, "bond_order": 0.59, "charge": -0.98, "hydrogen_bonds_accepted": 0, "angle_from_the_leaving_atom": 90}]}, {"point": "saddle 3", "what": "Between the two ends of its descents, Si2–O5 breaks.", "unstable_mode_per_cm": "135i", "that_mode_mostly_changes": ["Si2–O5"], "free_energy_at_25_C_kJ_per_mol": {"ωB97M-V": 63.8, "PBE0-D3(BJ)": 62.8, "r²SCAN-D4": 58.3, "LC-ωPBE-D3(BJ)": 65.6, "ωB97M-V in C-PCM": 71.3}, "energy_without_thermal_terms_by_ωB97M-V_kJ_per_mol": -16.9, "centre": "Si2", "centre's_charge": 1.9, "centre's_neighbours": [{"atoms": "Si2–O5", "group": "OH₂, which leaves", "length_ang": 2.23, "bond_order": 0.24, "charge": -0.75, "hydrogen_bonds_accepted": 0}, {"atoms": "Si2–O1", "group": "OH", "length_ang": 1.688, "bond_order": 0.65, "charge": -0.89, "hydrogen_bonds_accepted": 1, "angle_from_the_leaving_atom": 178}, {"atoms": "Si2–O3", "group": "OH", "length_ang": 1.652, "bond_order": 0.74, "charge": -0.88, "hydrogen_bonds_accepted": 1, "angle_from_the_leaving_atom": 80}, {"atoms": "Si2–O4", "group": "OH", "length_ang": 1.659, "bond_order": 0.72, "charge": -0.88, "hydrogen_bonds_accepted": 1, "angle_from_the_leaving_atom": 80}, {"atoms": "Si2–O6", "group": "O(P)", "length_ang": 1.643, "bond_order": 0.68, "charge": -0.98, "hydrogen_bonds_accepted": 0, "angle_from_the_leaving_atom": 86}]}, {"point": "the products' complex", "molecules": "SiH₅PO₇ + 7 H₂O", "free_energy_at_25_C_kJ_per_mol": {"ωB97M-V": 15.7, "PBE0-D3(BJ)": 10.8, "r²SCAN-D4": 10.8, "LC-ωPBE-D3(BJ)": 16.6, "ωB97M-V in C-PCM": 19.6}, "energy_without_thermal_terms_by_ωB97M-V_kJ_per_mol": -50.2, "centre": "Si2", "centre's_charge": 1.94, "centre's_neighbours": [{"atoms": "Si2–O5", "group": "OH₂, which leaves", "length_ang": 3.741, "bond_order": 0, "charge": -0.75, "hydrogen_bonds_accepted": 1}, {"atoms": "Si2–O1", "group": "OH", "length_ang": 1.627, "bond_order": 0.76, "charge": -0.91, "hydrogen_bonds_accepted": 1}, {"atoms": "Si2–O3", "group": "OH", "length_ang": 1.617, "bond_order": 0.81, "charge": -0.94, "hydrogen_bonds_accepted": 0}, {"atoms": "Si2–O4", "group": "OH", "length_ang": 1.625, "bond_order": 0.76, "charge": -0.91, "hydrogen_bonds_accepted": 1}, {"atoms": "Si2–O6", "group": "O(P)", "length_ang": 1.661, "bond_order": 0.64, "charge": -0.98, "hydrogen_bonds_accepted": 0}], "imaginary_modes_counted_as_real_per_cm": ["59i"]}], "barrier": {"at_25_C_kJ_per_mol": {"ωB97M-V": 66.2, "PBE0-D3(BJ)": 64.0, "r²SCAN-D4": 58.9, "LC-ωPBE-D3(BJ)": 65.6, "ωB97M-V in C-PCM": 71.3}, "range_over_the_methods_kJ_per_mol": 12.4, "that_range_as_percent_of_ωB97M-V's_barrier": 19, "by_ωB97M-V_it_runs": "from the separate reactants to saddle 2", "its_parts_by_ωB97M-V_kJ_per_mol": {"energy_in_a_vacuum": -20.6, "the_continuum": 16.3, "zero_point_energy": 9.8, "thermal_enthalpy": -5.6, "minus_T_times_entropy": 66.4}, "the_same_rise_by_the_structures'_B3LYP-D4_kJ_per_mol": 54.2}, "rates": [{"celsius": 25, "barrier_by_ωB97M-V_kJ_per_mol": 66.2, "log10_of_the_rate_per_second_with_1_mol_per_L_of_etchant": {"ωB97M-V": 1.2, "PBE0-D3(BJ)": 1.6, "r²SCAN-D4": 2.5, "LC-ωPBE-D3(BJ)": 1.3, "ωB97M-V in C-PCM": 0.3}, "log10_of_the_dilute_rate_constant_from_the_separate_reactants_by_ωB97M-V_L_per_mol_s": 1.2}, {"celsius": 80, "barrier_by_ωB97M-V_kJ_per_mol": 78.6, "log10_of_the_rate_per_second_with_1_mol_per_L_of_etchant": {"ωB97M-V": 1.2, "PBE0-D3(BJ)": 1.7, "r²SCAN-D4": 2.4, "LC-ωPBE-D3(BJ)": 1.4, "ωB97M-V in C-PCM": 0.5}}, {"celsius": 160, "barrier_by_ωB97M-V_kJ_per_mol": 96.8, "log10_of_the_rate_per_second_with_1_mol_per_L_of_etchant": {"ωB97M-V": 1.3, "PBE0-D3(BJ)": 1.8, "r²SCAN-D4": 2.3, "LC-ωPBE-D3(BJ)": 1.5, "ωB97M-V in C-PCM": 0.8}}], "another_path": {"mechanism": "associative: the centre takes a new group, and the bond breaks afterwards", "points": ["the reactants' complex", {"point": "saddle 4", "what": "Between the two ends of its descents, Si2–O6 forms and H33 moves from O15 to O5.", "unstable_mode_per_cm": "160i", "that_mode_mostly_changes": ["Si2–O6"], "free_energy_at_25_C_kJ_per_mol": {"ωB97M-V": 67.3, "PBE0-D3(BJ)": 68.2, "r²SCAN-D4": 64.1, "LC-ωPBE-D3(BJ)": 68.3, "ωB97M-V in C-PCM": 77.4}, "energy_without_thermal_terms_by_ωB97M-V_kJ_per_mol": 5.3, "centre": "Si2", "centre's_charge": 1.91, "centre's_neighbours": [{"atoms": "Si2–O5", "group": "OH₂, which leaves", "length_ang": 1.738, "bond_order": 0.53, "charge": -0.74, "hydrogen_bonds_accepted": 0}, {"atoms": "Si2–O1", "group": "OH", "length_ang": 1.642, "bond_order": 0.75, "charge": -0.91, "hydrogen_bonds_accepted": 0, "angle_from_the_leaving_atom": 97}, {"atoms": "Si2–O3", "group": "OH", "length_ang": 1.632, "bond_order": 0.76, "charge": -0.9, "hydrogen_bonds_accepted": 1, "angle_from_the_leaving_atom": 97}, {"atoms": "Si2–O4", "group": "OH", "length_ang": 1.638, "bond_order": 0.76, "charge": -0.91, "hydrogen_bonds_accepted": 0, "angle_from_the_leaving_atom": 95}, {"atoms": "Si2–O6", "group": "O(P)", "length_ang": 2.312, "bond_order": 0.22, "charge": -1.01, "hydrogen_bonds_accepted": 1, "angle_from_the_leaving_atom": 175}], "other_changing_bonds": [{"atoms": "O5–H33", "length_ang": 1.05, "bond_order": 0.6}, {"atoms": "O15–H33", "length_ang": 1.461, "bond_order": 0.23}], "other_imaginary_modes_counted_as_real_per_cm": ["80i"]}, "intermediate 2", "saddle 3", "the products' complex"], "barrier_at_25_C_kJ_per_mol": {"ωB97M-V": 67.3, "PBE0-D3(BJ)": 68.2, "r²SCAN-D4": 64.1, "LC-ωPBE-D3(BJ)": 68.3, "ωB97M-V in C-PCM": 77.4}}, "net_reaction": {"about": "That bond's reaction with the neutral reagent, between separate molecules in the continuum with no explicit water, each at 1 mol/L but for water, which is pure. Against eight measured equilibria, ωB97M-V's net reactions are 28 kJ/mol (109%) too favourable for the four in which HF replaces a borate's OH, and 6 (47%) off on average for the rest.", "smiles": "O=P(O)(O)O + O[Si](O)(O)O >> O + O=P(O)(O)O[Si](O)(O)O", "free_energy_at_25_C_kJ_per_mol": {"ωB97M-V": 7.4, "PBE0-D3(BJ)": 7.0, "r²SCAN-D4": 8.4, "LC-ωPBE-D3(BJ)": 5.6, "CCSD(T)": 5.8, "ωB97M-V in C-PCM": 5.6}, "energy_without_thermal_terms_by_ωB97M-V_kJ_per_mol": -11.2}, "other_saddles_or_held_points": {"about": "These are the structures' own B3LYP-D4 energies, with no thermal terms, above the reactants' complex. None is on the paths above.", "list": [{"between": ["the products' complex", "an adduct"], "is_a_saddle": true, "energy_kJ_per_mol": 46.9, "changing_bonds_ang": ["O–H 1.19", "Si–O 2.09", "O–H 1.22"]}, {"between": ["an adduct", "an adduct"], "is_a_saddle": true, "energy_kJ_per_mol": 53.7, "changing_bonds_ang": ["O–H 1.26", "O–H 1.52", "O–H 1.17", "O–H 1.03"]}]}, "starts_in_the_search": 9454, "series": ["Si–OH, with OH or OSiH₃ on the centre, in which what changes is the number of OSiH₃ groups on the centre", "Si–OH, with OH or F on the centre, in which what changes is the number of F groups on the centre", "Si(OH)₃ bound to a precursor's leftover group, in which what changes is the group that leaves", "Si–OH, with OH or CH₃ on the centre, in which what changes is the number of CH₃ groups on the centre", "Si(OH)₃–OH with each etchant"], "structures_ang": {"the separate cluster": ["O -0.570 -1.533 0.011", "Si 0.000 -0.001 0.001", "O -1.111 1.107 -0.460", "O 1.263 -0.134 -1.029", "O 0.416 0.558 1.480", "H -1.345 -1.737 0.555", "H -1.536 1.007 -1.324", "H 1.793 0.654 -1.218", "H 1.091 0.079 1.984"], "the reactants' complex": ["O -2.059 -1.906 -1.238", "Si -1.997 -0.685 -2.309", "O -0.586 -0.588 -3.154", "O -2.126 0.718 -1.482", "O -3.166 -0.924 -3.427", "O -0.604 -1.279 0.894", "P -0.835 0.013 1.673", "O 0.341 0.960 1.644", "O -1.241 -0.312 3.169", "O -2.165 0.703 1.162", "O 1.748 -1.724 0.131", "O -0.764 2.841 -2.145", "O 1.310 2.149 -0.541", "O 2.561 -0.422 2.273", "O 0.909 -1.228 4.411", "O 1.863 -0.171 -1.863", "H -1.551 -1.756 -0.394", "H -0.439 -1.214 -3.880", "H -1.647 1.553 -1.786", "H 1.027 -0.321 -2.358", "H -2.211 0.756 0.161", "H -4.050 -1.189 -3.133", "H -0.465 -0.679 3.698", "H 1.847 -1.105 -0.706", "H 0.756 -1.595 0.434", "H 0.019 2.711 -1.550", "H -1.183 3.662 -1.846", "H 2.000 2.773 -0.270", "H 0.947 1.750 0.298", "H 3.387 0.076 2.369", "H 1.847 0.241 2.076", "H 0.900 -2.193 4.503", "H 1.613 -1.038 3.749", "H 2.266 -1.299 0.882", "H 1.748 0.719 -1.444"], "saddle 1": ["O 1.611 0.210 -2.111", "Si 1.697 1.196 -0.760", "O 0.432 2.195 -0.468", "O 2.802 2.354 -1.312", "O 2.669 0.636 0.475", "O 0.395 -0.331 0.085", "P -0.176 -1.655 -0.396", "O -0.263 -1.578 -1.994", "O 0.823 -2.829 -0.055", "O -1.533 -2.039 0.119", "O -2.352 0.173 -2.788", "O -2.001 0.291 3.445", "O 3.225 -2.027 0.491", "O -2.997 -0.270 1.160", "O -2.281 1.566 -0.492", "O 0.571 -0.097 2.811", "H 2.145 0.512 -2.861", "H -0.475 1.835 -0.368", "H 2.434 3.055 -1.869", "H -2.244 -0.353 4.129", "H -2.797 2.384 -0.561", "H 0.467 -0.967 -2.306", "H 1.785 -2.543 0.117", "H -3.189 -0.295 -2.932", "H -1.698 -0.529 -2.584", "H -1.023 0.167 3.291", "H -2.627 -0.056 2.099", "H 3.861 -2.189 -0.222", "H 3.089 -1.046 0.503", "H -2.788 0.530 0.560", "H -2.415 -1.032 0.762", "H -2.368 1.106 -1.373", "H 3.479 1.161 0.572", "H 0.555 -0.159 1.824", "H 1.190 0.622 3.008"], "intermediate 1": ["O -1.298 -0.939 -1.692", "Si -1.579 0.334 -0.590", "O -0.878 1.839 -0.858", "O -3.036 0.859 -1.390", "O -2.356 -0.039 0.865", "O -0.015 -0.121 0.176", "P 0.821 -0.916 1.172", "O 2.215 -1.157 0.673", "O 0.070 -2.246 1.556", "O 0.915 -0.122 2.534", "O 2.763 0.188 -1.418", "O 1.770 2.402 -0.716", "O -0.829 -3.403 -0.592", "O -1.428 0.614 3.318", "O 2.208 2.388 2.009", "O 1.080 -0.864 -3.066", "H -1.972 -0.983 -2.387", "H -1.457 2.451 -1.336", "H -3.757 0.216 -1.438", "H 0.229 -0.936 -2.566", "H 0.016 0.188 2.912", "H -3.309 0.134 0.836", "H -0.287 -2.768 0.760", "H 3.146 2.343 2.251", "H 2.614 -0.378 -0.570", "H 2.379 1.131 -1.169", "H 0.794 2.232 -0.771", "H -1.673 -3.862 -0.456", "H -1.056 -2.572 -1.077", "H -1.863 0.438 2.443", "H -1.482 1.574 3.447", "H 1.837 1.523 2.279", "H 1.961 2.447 0.254", "H 2.128 -0.218 -2.110", "H 1.329 -1.776 -3.284"], "saddle 2": ["O -1.292 -0.004 -1.956", "Si -1.382 0.735 -0.358", "O -0.454 2.068 -0.805", "O -3.048 0.725 -0.430", "O -1.445 1.447 1.327", "O -0.504 -0.540 0.291", "P -0.262 -1.933 0.929", "O 1.140 -2.378 0.409", "O -1.322 -2.937 0.356", "O -0.361 -1.919 2.418", "O 2.552 -0.693 -0.808", "O 2.183 1.380 2.959", "O -1.600 -2.669 -2.194", "O -0.309 0.578 3.268", "O 2.096 1.821 0.270", "O 1.139 -0.433 -3.111", "H -1.879 0.410 -2.606", "H -0.239 2.089 -1.750", "H -3.483 1.075 0.361", "H 0.239 -0.285 -2.723", "H -0.296 -0.406 3.073", "H -1.571 2.406 1.385", "H -1.442 -2.911 -0.659", "H 2.453 0.198 -0.396", "H 1.727 -1.657 -0.079", "H 2.386 2.206 3.423", "H 2.190 1.608 1.996", "H -2.499 -2.878 -2.492", "H -1.545 -1.675 -2.184", "H -0.859 1.034 2.311", "H 0.649 0.884 3.214", "H 1.194 2.018 -0.080", "H 2.671 2.520 -0.079", "H 2.102 -0.610 -1.690", "H 1.072 -1.273 -3.588"], "intermediate 2": ["O -0.570 1.506 -1.465", "Si 0.534 0.180 -1.454", "O 1.842 1.155 -1.130", "O 0.095 -0.447 -2.935", "O 1.851 -1.200 -1.501", "O -0.235 -0.596 -0.156", "P -0.088 -1.351 1.197", "O 0.095 -2.821 1.062", "O 1.154 -0.737 1.951", "O -1.376 -1.002 2.007", "O 1.147 1.757 2.485", "O 0.886 -3.645 -1.386", "O -3.250 0.658 -1.264", "O -0.666 2.863 0.829", "O -2.680 1.087 1.425", "O 3.536 -1.197 0.548", "H -1.514 1.243 -1.489", "H 1.608 2.085 -0.999", "H -0.630 0.035 -3.358", "H 2.537 -1.198 -0.769", "H -2.029 1.822 1.325", "H 1.495 -2.139 -1.561", "H 1.120 0.270 2.171", "H 0.494 2.222 1.897", "H 0.843 1.920 3.391", "H 0.514 -3.464 -0.485", "H 0.118 -3.800 -1.957", "H -3.969 1.146 -1.696", "H -3.386 -0.270 -1.515", "H -0.590 2.454 -0.080", "H -0.731 3.821 0.701", "H -1.888 -0.128 1.768", "H -2.997 0.929 0.506", "H 2.825 -1.083 1.214", "H 3.907 -2.076 0.721"], "saddle 3": ["O 0.032 1.268 -2.322", "Si -0.504 1.126 -0.728", "O 0.404 2.349 -0.087", "O -2.145 1.264 -0.930", "O -1.165 1.017 1.399", "O 0.027 -0.415 -0.519", "P 0.174 -1.706 0.397", "O 1.441 -2.411 -0.001", "O -1.046 -2.624 -0.038", "O 0.055 -1.294 1.845", "O 3.194 -0.855 -0.997", "O -3.312 -1.211 -0.207", "O 2.194 0.065 2.853", "O -3.792 0.469 1.960", "O 2.998 1.194 0.515", "O 2.173 -0.104 -3.229", "H 0.040 2.161 -2.697", "H 0.186 2.562 0.833", "H -2.408 1.474 -1.841", "H 1.354 0.380 -2.944", "H -3.826 -0.275 1.320", "H -0.742 0.211 1.793", "H -1.929 -2.150 -0.066", "H 3.140 -0.011 -0.397", "H 2.517 -1.525 -0.598", "H -3.011 -0.364 -0.607", "H -3.978 -1.570 -0.813", "H 1.433 -0.483 2.534", "H 2.837 -0.570 3.201", "H -2.134 0.901 1.572", "H -3.845 0.055 2.835", "H 2.749 0.810 1.398", "H 2.206 1.698 0.237", "H 2.817 -0.582 -1.912", "H 1.862 -0.854 -3.760"], "the products' complex": ["O -1.355 1.011 -1.418", "Si -0.138 -0.064 -1.513", "O -0.342 -1.196 -2.650", "O 1.200 0.823 -1.764", "O 3.363 -0.297 -2.812", "O 0.037 -0.825 -0.047", "P -0.592 -1.606 1.162", "O -0.994 -2.991 0.818", "O 0.526 -1.586 2.258", "O -1.812 -0.764 1.665", "O -1.248 1.478 2.644", "O 1.457 0.789 2.748", "O -0.840 -3.665 -1.819", "O -0.813 3.053 0.474", "O -3.609 0.076 -0.359", "O 1.903 2.252 0.508", "H -2.245 0.680 -1.105", "H -0.513 -2.146 -2.379", "H 2.004 0.383 -2.163", "H 3.654 -1.068 -2.299", "H 0.165 2.969 0.510", "H 3.195 -0.646 -3.703", "H 0.934 -0.676 2.460", "H -1.595 0.185 2.075", "H -0.314 1.332 2.911", "H 1.729 1.302 1.941", "H 2.170 0.885 3.396", "H -0.887 -3.518 -0.841", "H -0.091 -4.267 -1.951", "H -1.067 2.437 -0.247", "H -1.173 2.103 1.873", "H -3.175 -0.344 0.412", "H -4.021 -0.654 -0.848", "H 1.791 1.759 -0.338", "H 2.698 2.795 0.399"], "saddle 4": ["O -1.060 -0.703 -1.104", "Si -1.324 0.076 0.318", "O -1.106 -0.757 1.704", "O -1.284 1.713 0.350", "O -3.059 -0.020 0.295", "O 0.972 0.322 0.205", "P 2.020 -0.272 1.142", "O 3.061 0.855 1.554", "O 2.850 -1.390 0.382", "O 1.437 -0.878 2.384", "O -2.441 -3.108 2.291", "O 4.514 -0.526 -1.456", "O 4.081 2.044 -0.600", "O 1.635 2.148 -1.697", "O -4.240 -2.224 0.509", "O -4.434 1.566 -1.169", "H -0.120 -0.787 -1.326", "H -0.173 -0.851 2.058", "H -0.395 2.098 0.336", "H -3.593 0.628 -0.292", "H 1.363 1.440 -1.060", "H 3.483 1.348 0.790", "H 3.455 -1.071 -0.362", "H -1.890 -3.856 2.014", "H -3.641 -2.706 1.143", "H 4.179 -0.609 -2.362", "H 4.500 0.441 -1.262", "H 4.609 2.856 -0.582", "H 3.243 2.245 -1.099", "H 1.585 1.736 -2.572", "H -1.892 -2.306 2.123", "H -4.215 -2.731 -0.318", "H -3.558 -0.942 0.350", "H -3.951 1.816 -1.974", "H -4.610 2.405 -0.713"]}, "run_times": ["search by a learned potential (OrbMol-v2) plus a model of solvation (35 atoms): 838 s on 32 vCPUs (AMD EPYC).", "convergence of saddles, with the descents to their ends, by B3LYP-D4 in C-PCM water, in PySCF, 7 runs (35 atoms): 786 to 1,252 s each on 16 vCPUs (AMD EPYC).", "relaxation of the lowest candidates by B3LYP-D4 in C-PCM water, in PySCF, 6 runs (35 atoms): 220 to 743 s each on 16 vCPUs (AMD EPYC).", "vibrations by B3LYP-D4 in C-PCM water, in PySCF, 10 runs (35 atoms): 1,159 to 1,872 s each on 32 vCPUs (AMD EPYC, Intel Xeon).", "def2-TZVPD single points in PySCF, in four functionals in SMD water, and in ωB97M-V also in C-PCM and a vacuum, 10 runs (35 atoms): 1,237 to 1,518 s each on 8 vCPUs (AMD EPYC, Intel Xeon).", "search by a learned potential (OrbMol-v2) plus a model of solvation, 3 runs (3 to 9 atoms): 10 to 208 s each on 4 vCPUs (AMD EPYC).", "relaxation of the lowest candidates by B3LYP-D4 in C-PCM water, in PySCF, 3 runs (3 to 9 atoms): 17 to 66 s each on 4 vCPUs (AMD EPYC).", "vibrations by B3LYP-D4 in C-PCM water, in PySCF, 3 runs (3 to 9 atoms): 7 to 79 s each on 4 vCPUs (AMD EPYC).", "search by a learned potential (OrbMol-v2) plus a model of solvation, 4 runs (14 to 26 atoms): 189 to 1,265 s each on 16 vCPUs (AMD EPYC).", "relaxation of the lowest candidates by B3LYP-D4 in C-PCM water, in PySCF, 3 runs (14 to 26 atoms): 173 to 778 s each on 8 vCPUs (AMD EPYC, Intel Xeon).", "vibrations by B3LYP-D4 in C-PCM water, in PySCF, 3 runs (14 to 26 atoms): 196 to 778 s each on 16 vCPUs (AMD EPYC, Intel Xeon).", "def2-TZVPD single points in PySCF, in four functionals in SMD water, and in ωB97M-V also in C-PCM and a vacuum, 6 runs (3 to 26 atoms): 18 to 909 s each on 4 vCPUs (AMD EPYC, Intel Xeon)."]}